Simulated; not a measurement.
{"formula": "CsPbCuS2", "space_group": "P2/c", "property": "effective masses", "method": {"name": "r²SCAN+rVV10 without spin–orbit coupling or phonons, as the bare bands' conductivity masses, averaged over each edge's carriers at 300 K", "program": "The DFT code and BoltzTraP2 26.3.1", "known_error": "Without spin–orbit coupling, masses in compounds of Tl, Pb, Bi, Po or At can be far off, and in our tests on two lead chalcogenides were about four times the measured ones or more."}, "notes": ["A carrier's mass is the harmonic mean over directions.", "The distance to the next band is the least at one k-point, among the states within 0.1 eV of the edge.", "Spin–orbit coupling on its heavy atoms can change the masses markedly.", "Coordinates of k are in the reciprocal axes of the conventional cell.", "The remaining notes are on the crystal's structure and ground state.", "r²SCAN+rVV10 puts Cu's and Ag's filled d levels too high, so such a compound's gap is typically 0.6 to 1.1 eV too narrow, and can close.", "With spin–orbit coupling a gap in r²SCAN+rVV10 is usually too narrow, so it needn't be nearer the real one than the gap without."], "values": {"electron_mass_mₑ": 0.41, "electron_masses_by_direction_mₑ": {"along b": 0.29, "at 3° from c": 0.32, "at 3° from the normal to the bc plane": 1.3}, "electron_density_of_states_mass_mₑ": 0.47, "effective_density_of_conduction_states_at_300_K_per_cm3": 8e+18, "conduction_bottom_at": "zone-boundary point k = (0.5, 0, 0)", "distance_to_the_next_conduction_band_eV": 0.67, "hole_mass_mₑ": 1.3, "hole_masses_by_direction_mₑ": {"at 3° from c": 0.84, "along b": 0.92, "at 3° from the normal to the bc plane": 34}, "hole_density_of_states_mass_mₑ": 2.2, "effective_density_of_valence_states_at_300_K_per_cm3": 8.3e+19, "valence_top_at": "zone-boundary point k = (0.5, 0.5, 0)", "distance_to_the_next_valence_band_eV": 0.5}, "structure": {"cell": {"a": 8.075, "b": 5.059, "c": 8.001, "beta": 110.31}, "sites": [["Cs", "2e", 0, 0.2591, 0.25], ["Pb", "2f", 0.5, 0.9111, 0.25], ["Cu", "2b", 0.5, 0.5, 0], ["S", "4g", 0.2862, 0.249, 0.9989]], "relaxed_in": "r²SCAN+rVV10", "starting_structure": "a calculated one from the Alexandria database"}, "ground_state": {"method": "r²SCAN+rVV10", "program": "dft", "energy_above_hull_meV_per_atom": 59, "magnetic_order": "none"}, "run_times": {"this_property": ["r²SCAN+rVV10 single point with band energies, 6 runs (10 atoms, 32 k-points): from 5 s (bands at 53 k-points) to 22 s (bands at 285 k-points) on 16 vCPUs, summing to 87 s.", "BoltzTraP2, band interpolation and Boltzmann transport (10 atoms, 3 bands, 762 irreducible k-points): 20 s on 4 vCPUs (AMD EPYC).", "Together these used 25 vCPU-minutes."]}}